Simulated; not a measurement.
{"conductor": "W (bcc)", "boundary": "Σ33 (118)[1-10] symmetric tilt boundary", "disorientation_deg": 20.1, "series": ["The resistance of grain boundaries in W (bcc): symmetric tilt about [1-10]", "The resistance of the Σ33 (118)[1-10] symmetric tilt boundary in cubic conductors"], "method": "Landauer transmission at zero bias between two semi-infinite perfect crystals, from plane-wave PAW DFT in our DFT code, in r²SCAN, PBEsol, LAK (the meta-GGA of Lebeda, Aschebrock and Kümmel) and PBEsol+SOC (with spin–orbit coupling), all on one structure. The junction's potential comes from a slab of 126 atoms, with about 15 Å or more of each crystal, k-points that span 38 Å or more, a Gaussian smearing of 0.1 eV and no search for lower electronic states. Each crystal's potential comes from a bulk run of its own. The plane waves fade out smoothly around 330 eV in r²SCAN, 330 eV in PBEsol, 570 eV in LAK and 330 eV in PBEsol+SOC. The conductance per area, G, is averaged over the electrons' energies at 300 K, with the atoms at rest, and is summed over 391 inequivalent k-points in r²SCAN, which the program refined. With G₁ and G₂ the perfect crystals' ballistic conductances, the specific resistance is 1/G − (1/G₁ + 1/G₂)/2, a formula that takes the arriving electrons' directions to be randomised. 1 fΩ m² is 10⁻¹⁵ Ω m². In r²SCAN, PBEsol, LAK and PBEsol+SOC we left out the program's second self-consistent run, at 300 K and on refined k-points.", "structure_found_by": "The clean boundary is flat, ordered and at 0 K. 1,635 trials on interatomic potentials, ranked by the learned potential PET-MAD, proposed its forms. r²SCAN relaxed the best in a periodic bicrystal, whose boundaries are about 13 Å apart, and this is the lowest that ended soundly, or the simplest that ties with it. It was then set between two perfect crystals at r²SCAN's lattice, which were held at the offset of that bicrystal's grains, and r²SCAN relaxed the 20 Å between them again, in a slab with about 7 Å or more of each.", "tests": "On 15 ordered grain boundaries in 11 conductors, 25 Å of each crystal in the slab changed the resistance by at most 0.5%. Relaxing a region about 10 Å thicker around each of those boundaries changed its resistance by at most 2%. As a second code, SIESTA with TBtrans repeated 200 of our smaller ordered boundaries in PBEsol, on the same structures and by the same formula. Of those, 95 had a guest, and 183 were drawn at random. It gave no result on 2 more. Our DFT code's whole resistance differed from SIESTA's by a median 1.3%, and by at most 20%.", "lab_check": "This method missed its lab check. As a share of what measured polycrystals show for each boundary crossed, which is itself uncertain by up to twofold, the median resistance of clean coincidence boundaries was about 90% in Al, 20% in Cu and 20% in Ni. Against less certain measurements it was about 50% in Au and 80% in Mo. Aluminium's coherent twin resisted 9 times as much as in its one measurement, in each of two programs. Earlier studies by this method missed too, as real boundaries in bulk metals resisted more than the calculated ones.", "doubts": ["Some of these results are doubtful; see the notes after them."], "results": {"r²SCAN": {"specific_resistance_fOhm_m2": 1.0, "conductance_per_fOhm_m2": 0.4684, "perfect_crystal's_ballistic_conductance_per_fOhm_m2": 0.882, "percent_of_channels_reflected": 46.9, "program's_estimate_of_the_k_sum's_error_in_the_conductance_percent": 0.8}, "PBEsol": {"specific_resistance_fOhm_m2": 0.942, "conductance_per_fOhm_m2": 0.5041, "perfect_crystal's_ballistic_conductance_per_fOhm_m2": 0.96, "percent_of_channels_reflected": 47.5, "program's_estimate_of_the_k_sum's_error_in_the_conductance_percent": 0.8}, "LAK": {"specific_resistance_fOhm_m2": 1.11, "conductance_per_fOhm_m2": 0.4176, "perfect_crystal's_ballistic_conductance_per_fOhm_m2": 0.776, "percent_of_channels_reflected": 46.2, "program's_estimate_of_the_k_sum's_error_in_the_conductance_percent": 0.7}, "PBEsol+SOC": {"specific_resistance_fOhm_m2": 1.19, "conductance_per_fOhm_m2": 0.4141, "perfect_crystal's_ballistic_conductance_per_fOhm_m2": 0.814, "percent_of_channels_reflected": 49.1, "program's_estimate_of_the_k_sum's_error_in_the_conductance_percent": 0.9}}, "range_across_methods_as_percent_of_their_mean": 23.1, "resistivity_that_one_such_boundary_across_a_line_every_10_nm_would_add_uOhm_cm": {"r²SCAN": 10.0, "PBEsol": 9.42, "LAK": 11.1, "PBEsol+SOC": 11.9}, "copper_calculated_likewise": {"boundary": "Σ5 (210)[001] symmetric tilt boundary", "specific_resistance_fOhm_m2": {"r²SCAN": 0.142, "PBEsol": 0.14, "LAK": 0.146}, "this_boundary's_over_that": {"r²SCAN": 7.0, "PBEsol": 6.7, "LAK": 7.6}}, "the_boundary": {"about": "In r²SCAN, for the clean boundary in the periodic bicrystal. A bond joins atoms within 3.83 Å. An atom is disturbed if its neighbours lie, as a root mean square, over a tenth of the shortest bond from their places in either grain.", "lattice_constants_A": [3.169, 3.169, 3.169], "energy_J_m2": 2.571, "excess_volume_A3_per_A2": 0.3, "repeat's_area_A2": 40.8, "the_boundary's_plane_is": "a glide plane", "disturbed_atoms_per_nm2": 29.4, "net_bonds_missing_per_nm2": 14.7, "shortest_distances_A": {"bicrystal": {"W–W": 2.62}, "bulk": {"W–W": 2.74}}}, "its_electrons": {"method": "r²SCAN", "percent_reflected_at_0.15_eV_below_the_Fermi_level_at_it_and_0.15_eV_above": [45, 47, 49], "least_and_most_Bader_charge_e": {"between_the_crystals": {"W": [-0.19, 0.08]}, "in_the_lower_crystal": {"W": 0.0}}}, "structure": {"repeat_in_the_plane_A": [[4.4816, 0.0, 0.0], [2.2408, 9.1022, 0.0]], "lower_crystal": {"fills_the_heights_below_A": 3.269, "vectors_A": [[-4.4816, 0.0, 0.0], [-2.2408, -9.1022, 0.0], [2.2408, 2.2066, 0.3901]], "atoms_A": [["W", 4.482, 4.551, 6.585]]}, "atoms_between_A": [["W", 4.482, 5.106, 3.457], ["W", 2.241, 7.308, 3.858], ["W", 2.241, 0.414, 4.243], ["W", 4.482, 2.62, 4.629], ["W", 2.241, 4.83, 5.016], ["W", 4.482, 7.034, 5.421], ["W", 4.482, 0.129, 5.818], ["W", 2.241, 2.339, 6.183], ["W", 4.482, 4.56, 6.56], ["W", 2.241, 6.763, 7.005], ["W", 4.482, 8.953, 7.377], ["W", 4.482, 2.06, 7.737], ["W", 2.241, 4.291, 8.101], ["W", 4.482, 6.502, 8.568], ["W", 2.241, 8.667, 8.97], ["W", 2.241, 1.77, 9.276], ["W", 4.482, 4.037, 9.604], ["W", 2.241, 6.239, 10.179], ["W", 4.482, 8.387, 10.584], ["W", 4.482, 1.465, 10.821], ["W", 2.241, 3.766, 11.085], ["W", 4.482, 6.024, 11.776], ["W", 2.241, 8.118, 12.363], ["W", 2.241, 1.253, 12.376], ["W", 4.482, 3.489, 12.48], ["W", 2.241, 3.489, 13.86], ["W", 4.482, 1.253, 13.965], ["W", 4.482, 8.118, 13.977], ["W", 2.241, 6.024, 14.565], ["W", 4.482, 3.766, 15.255], ["W", 2.241, 1.465, 15.52], ["W", 2.241, 8.387, 15.757], ["W", 4.482, 6.239, 16.161], ["W", 2.241, 4.037, 16.737], ["W", 4.482, 1.77, 17.065], ["W", 4.482, 8.667, 17.371], ["W", 2.241, 6.502, 17.772], ["W", 4.482, 4.291, 18.239], ["W", 2.241, 2.06, 18.604], ["W", 2.241, 8.953, 18.964], ["W", 4.482, 6.763, 19.335], ["W", 2.241, 4.56, 19.781], ["W", 4.482, 2.339, 20.158], ["W", 2.241, 0.129, 20.523], ["W", 2.241, 7.034, 20.92], ["W", 4.482, 4.83, 21.325], ["W", 2.241, 2.62, 21.712], ["W", 4.482, 0.414, 22.098], ["W", 4.482, 7.308, 22.483], ["W", 2.241, 5.106, 22.884]], "upper_crystal": {"fills_the_heights_above_A": 23.071, "vectors_A": [[4.4816, 0.0, 0.0], [2.2408, 9.1022, 0.0], [-2.2408, -2.2066, 0.3901]], "atoms_A": [["W", 2.241, 4.551, 19.756]]}}, "notes_on_the_results": {"doubts": ["In the transmission's longer slab r²SCAN leaves a force of 0.12 eV/Å on a relaxed atom."]}, "run_times": ["r²SCAN relaxation between two leads, in our DFT code (86 atoms): 20 s on one H100.", "r²SCAN transmission in our DFT code (126 atoms): 74 s on one H100.", "PBEsol transmission in our DFT code (126 atoms): 82 s on one H100.", "LAK transmission in our DFT code (126 atoms): 113 s on one H100.", "PBEsol+SOC transmission in our DFT code (126 atoms): 347 s on one H100."]}